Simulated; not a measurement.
{"reaction": "[CaEt2]2 → 2 CaEt2", "what": "Splitting the dimer of diethylcalcium, in the gas", "ligands": {"Et": "ethyl"}, "about": "Each species is calculated as one uncharged molecule in vacuum, in its lowest form found, whatever its form in a real solid, liquid or vapour. Molecules are chosen to fill series, and some have never been made.", "series": ["Splitting the dimer of MEt2, in the gas", "Splitting the dimer of CaZ2, in the gas"], "method": {"program": "The DFT code, in Gaussian basis sets, with all electrons and scalar relativity (X2C).", "structures": "Shapes, conformers and spins were searched with the learned potential OrbMol-v2. The lowest few of each spin were then relaxed in PBE0-D3(BJ), which also gave the harmonic vibrations. That used x2c-TZVPPall on C and H, and the energies' basis on other atoms.", "energies": "Single points on those structures, each with a search for lower electronic states, in x2c-TZVPPall (quadruple zeta from K on) with added diffuse functions, and with no counterpoise correction. Open shells are unrestricted, and so is a singlet where that lowers it. Each species has the spin that is lowest in ωB97M-V, which is the main method. ωB97M(2) is a double hybrid.", "CCSD(T)": "On restricted Hartree–Fock orbitals, in x2c-TZVPPall, plus MP2's change on going to x2c-QZVPPall with added diffuse functions. Hf to Hg instead have cc-pwCVTZ-PP and cc-pwCVQZ-PP, with core potentials. The valence is correlated, with any shells just under it, and the rest is frozen. It isn't extrapolated to a complete basis.", "thermal_terms": "An ideal gas at 1 bar, of rigid rotors with PBE0-D3(BJ)'s unscaled harmonic vibrations. The entropy of modes under about 100 cm⁻¹ is damped by Grimme's formula. Only one conformer counts, so entropies and free energies of floppy molecules are rough. All the methods share these terms, and the spin–orbit shift.", "charges_and_bond_orders": "Intrinsic charges and spin populations come from the DFT code's own form of intrinsic atomic orbitals, and bond orders are Wiberg–Mayer indices in similar orbitals.", "spin_orbit_coupling": "Only degenerate radicals' first-order lowering is counted, from their PBE0 orbitals, or for a free atom from the DFT code's built-in PBE atom."}, "check_against_measurements": "This reaction counts as unchecked, as the check had too few cases like it. On 20 measured enthalpies of splitting dimers (halides of Li, Na, K, Al, Ga, In, Sn and Fe, and Al2Me6), ωB97M-V is off by a mean of 5 kJ/mol (3.1%), and passes the marks that were set beforehand.", "check_of_the_search": "Of 139 random reactions that were searched again, with 2.5 times the effort and other random starts, 0 of 263 species and 2 of 32 saddles came out over 4 kJ/mol lower. The largest fall in a barrier was 41 kJ/mol (13%). The reaction enthalpies moved by a mean of 0.1 kJ/mol (0.04%). That leaves out 1 whose repeat hadn't ended.", "products_less_reactants": {"enthalpy_at_298_K_kJ_per_mol": {"ωB97M-V": 242.4, "PBE0-D3(BJ)": 245.2, "r²SCAN-D4": 246.4, "ωB97M(2)": 250.4, "CCSD(T)": 260.0}, "agreement": "The 5 values agree on its sign. They span 18 kJ/mol, or 7% of ωB97M-V's.", "its_parts_kJ_per_mol": {"ωB97M-V electronic energy": 249.8, "spin–orbit shift": 0.0, "PBE0-D3(BJ) zero-point energy": -9.6, "heating to 298 K": 2.2}, "PBE0-D3(BJ)_entropy_at_298_K_J_per_mol_K": 209, "ωB97M-V_Gibbs_energy_at_1_bar_kJ_per_mol": {"298 K": 180, "500 K": 139, "700 K": 99}, "D3(BJ)_dispersion's_part_of_PBE0's_value_kJ_per_mol": 24.8}, "ceilings_on_the_rate": {"method": "A rough ceiling, as no path was searched: the equilibrium constant, times the rate at which the two products would rejoin if every collision of hard spheres 5 Å across did so, and at most kT/h. A barrier to rejoining, a change of spin or the need to line up makes the real rate lower, perhaps by powers of ten. It's the forward rate alone, in the high-pressure limit, so a small molecule at a reactor's pressure can be far slower, and a surface far faster. The rates aren't checked against measurements, and an error of 10 kJ/mol changes one 8-fold at 300 °C. The methods share their entropies, whose error can be tenfold too, and isn't in the spread.", "200 °C": {"log10_of_the_rate_per_s": {"ωB97M-V": -6.5, "PBE0-D3(BJ)": -6.8, "r²SCAN-D4": -6.9, "ωB97M(2)": -7.4, "CCSD(T)": -8.5}, "spread_across_methods_in_powers_of_ten": 1.9, "in_ωB97M-V": {"set_by": "the products' parting", "ΔH_kJ_per_mol": 240, "log10_of_the_prefactor_of_exp(−ΔH/RT)_per_s": 20.0}}, "300 °C": {"log10_of_the_rate_per_s": {"ωB97M-V": -1.9, "PBE0-D3(BJ)": -2.2, "r²SCAN-D4": -2.3, "ωB97M(2)": -2.7, "CCSD(T)": -3.5}, "spread_across_methods_in_powers_of_ten": 1.6, "in_ωB97M-V": {"set_by": "the products' parting", "ΔH_kJ_per_mol": 239, "log10_of_the_prefactor_of_exp(−ΔH/RT)_per_s": 19.9}}, "400 °C": {"log10_of_the_rate_per_s": {"ωB97M-V": 1.3, "PBE0-D3(BJ)": 1.0, "r²SCAN-D4": 0.9, "ωB97M(2)": 0.6, "CCSD(T)": -0.1}, "spread_across_methods_in_powers_of_ten": 1.4, "in_ωB97M-V": {"set_by": "the products' parting", "ΔH_kJ_per_mol": 238, "log10_of_the_prefactor_of_exp(−ΔH/RT)_per_s": 19.7}}}, "species": [{"species": "[CaEt2]2", "name": "diethylcalcium dimer", "formula": "C8H20Ca2", "spin": "singlet", "starts_relaxed": {"by the learned potential": 80, "by DFT, until clearly higher": 3}, "in_PBE0-D3(BJ)": {"bonds_to_the_centre": [{"ligand": "Et", "count": 1, "distances_Å": {"Ca–C": 2.383}, "bond_order": 0.37, "relaxed_force_constant_N_per_m": 104, "ligand's_intrinsic_charge_e": -0.88}, {"ligand": "Et", "count": 3, "binds": "bridging", "distances_Å": {"Ca–C": [2.446, 2.642]}, "sum_of_those_bonds'_orders": 0.4, "ligand's_intrinsic_charge_e": -0.89}], "angles_degrees": {"C–Ca–C": [86, 87, 122, 125, 136]}, "distance_between_the_centres_Å": 2.896, "bond_order_between_the_centres": 0.04, "centre's_charge_e": {"intrinsic": 1.73, "Bader": 1.51}, "dipole_moment_D": 8.08, "highest_filled_level_eV": -4.29, "orbital_gap_eV": 2.96, "zero_point_energy_kJ_per_mol": 655.9, "entropy_at_298_K_J_per_mol_K": 590, "strongest_harmonic_infrared_bands_[cm⁻¹,km/mol]": [[440, 142], [2892, 221], [2981, 186], [3035, 186], [3047, 162]], "atoms_Å": "Ca 0.000 0.000 0.000; C 0.143 1.499 2.383; C 0.038 -0.030 2.383; H -0.838 1.970 2.249; H 0.577 1.956 3.284; H 0.775 1.900 1.562; H 0.954 -0.462 2.806; H -0.778 -0.344 3.039; C -1.342 2.621 -2.621; C -1.481 1.623 -1.467; H -2.070 3.440 -2.634; H -0.354 3.105 -2.630; H -1.476 2.153 -3.619; H -2.502 1.220 -1.472; H -1.404 2.202 -0.535; Ca 0.136 0.429 -2.861; C 2.784 0.544 -2.725; C 2.062 0.850 -1.409; H 3.860 0.746 -2.737; H 2.680 -0.512 -3.018; H 2.406 1.148 -3.576; H 2.242 1.901 -1.146; H 2.572 0.270 -0.624; C -1.023 -1.921 -3.295; C -0.361 -1.778 -1.921; H -0.342 -1.663 -4.132; H -1.368 -2.927 -3.558; H -1.907 -1.272 -3.396; H -1.088 -2.136 -1.177; H 0.479 -2.483 -1.861"}}, {"species": "CaEt2", "name": "diethylcalcium", "formula": "C4H10Ca", "spin": "singlet", "starts_relaxed": {"by the learned potential": 32, "by DFT, until clearly higher": 3}, "in_PBE0-D3(BJ)": {"bonds_to_the_centre": [{"ligand": "Et", "count": 2, "distances_Å": {"Ca–C": 2.344}, "bond_order": 0.42, "relaxed_force_constant_N_per_m": 116, "ligand's_intrinsic_charge_e": -0.86}], "angles_degrees": {"C–Ca–C": [124]}, "centre's_charge_e": {"intrinsic": 1.72, "Bader": 1.49}, "dipole_moment_D": 4.5, "highest_filled_level_eV": -4.82, "orbital_gap_eV": 3.41, "zero_point_energy_kJ_per_mol": 323.1, "entropy_at_298_K_J_per_mol_K": 399, "strongest_harmonic_infrared_bands_[cm⁻¹,km/mol]": [[461, 176], [2880, 130], [2989, 140], [3037, 124], [3088, 86]], "atoms_Å": "Ca 0.000 0.000 0.000; C -1.195 -1.708 -1.771; C -1.738 -1.535 -0.348; H -1.470 -0.863 -2.420; H -0.088 -1.779 -1.810; H -1.524 -2.607 -2.309; H -1.632 -2.474 0.206; H -2.806 -1.304 -0.380; C 1.562 -0.346 2.221; C 2.118 -0.589 0.814; H 1.502 0.726 2.458; H 0.537 -0.750 2.361; H 2.124 -0.797 3.049; H 2.370 -1.648 0.692; H 3.044 -0.025 0.675"}}], "notes_on_the_results": {"remarks": ["The dimer is bridged by 3 Et."]}, "run_times": ["search over shapes, conformers and spins, with the learned potential OrbMol-v2, 2 runs (15 to 30 atoms): 44 to 405 s each on 4 vCPUs (AMD EPYC).", "PBE0-D3(BJ) relaxations and vibrations, in the DFT code (30 atoms): 364 s on 16 vCPUs (AMD EPYC).", "single points in four functionals, with PBE0's charges and bond orders, in the DFT code (30 atoms): 143 s on 16 vCPUs (AMD EPYC).", "PBE0-D3(BJ) relaxations and vibrations, in the DFT code (15 atoms): 202 s on 4 vCPUs (AMD EPYC).", "single points in four functionals, with PBE0's charges and bond orders, in the DFT code (15 atoms): 114 s on 4 vCPUs (AMD EPYC).", "CCSD(T) in a triple-zeta basis, and MP2 in a quadruple-zeta one, in the DFT code (30 atoms): 43 s on one H200.", "CCSD(T) in a triple-zeta basis, and MP2 in a quadruple-zeta one, in the DFT code (15 atoms): 45 s on 16 vCPUs (AMD EPYC)."]}